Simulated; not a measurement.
{"formula": "Mg3Mn4O7", "space_group": "Immm", "property": "magnetic ground state among collinear orders", "method": {"name": "r²SCAN+U (U = 1.7 eV on Mn)", "program": "dft", "known_error": "On oxides and halides with a U in our tests, it told rightly whether a magnet has a net moment or is an antiferromagnet in 158 of 184, missed measured ordered moments by 0.3 μB on average, and gave an order to 10 of 11 that really have none. Its competing phases and elements may have used any of our builds. Put on one zero, their energies agreed within 0.13 meV per atom in nine of ten, but about one magnetic run in fifty ended in another state."}, "notes": ["The moments are spins alone, and a site's is that within a sphere whose radius is about 0.4 of its atom's shortest bond.", "A label such as Mn1 counts that element's sites, in the structure's order.", "In our tests on oxides of divalent Mn or Ni, the gap in r²SCAN with a U was mostly too narrow, by up to 1.8 eV."], "caution": "Some of these results are doubtful; see the notes after them.", "values": {"magnetic_order": "antiferromagnetic", "kind_of_order_is_decided_in_this_method": true, "net_moment_μB_per_formula_unit": 0.0, "site_moments_μB": {"Mn1": [4.21, -4.21], "Mn2": [4.19, -4.19]}, "list_of_orders": [{"order": "the ground state's order (spins opposed in 2/3 of the Mn1–Mn1 pairs at 3.08 Å, 2/3 of the Mn2–Mn2 pairs at 3.09 Å, none of the Mn1–Mn2 pairs at 3.10 Å, all of the Mn2–Mn2 pairs at 4.37 Å, all of the Mn1–Mn1 pairs at 4.37 Å and all of the Mn1–Mn2 pairs at 4.37 Å)", "energy_meV_per_magnetic_atom": -72}, {"order": "spins opposed in 2/3 of the Mn1–Mn1 pairs at 3.08 Å, all of the Mn2–Mn2 pairs at 3.09 Å, none of the Mn1–Mn2 pairs at 3.10 Å, half of the Mn2–Mn2 pairs at 4.37 Å, all of the Mn1–Mn1 pairs at 4.37 Å and all of the Mn1–Mn2 pairs at 4.37 Å", "energy_meV_per_magnetic_atom": -67}, {"order": "spins opposed in 1/3 of the Mn1–Mn1 pairs at 3.08 Å, 1/3 of the Mn2–Mn2 pairs at 3.09 Å, all of the Mn1–Mn2 pairs at 3.10 Å, all of the Mn2–Mn2 pairs at 4.37 Å, all of the Mn1–Mn1 pairs at 4.37 Å and all of the Mn1–Mn2 pairs at 4.37 Å", "energy_meV_per_magnetic_atom": -66}, {"order": "parallel spins", "energy_meV_per_magnetic_atom": 0}]}, "structure": {"cell": {"a": 3.059, "b": 4.356, "c": 21.646}, "sites": [["Mg", "2a", 0, 0, 0], ["Mg", "4i", 0, 0, 0.1412], ["Mn", "4i", 0, 0, 0.2851], ["Mn", "4i", 0, 0, 0.4286], ["O", "2d", 0.5, 0, 0.5], ["O", "4j", 0.5, 0, 0.0703], ["O", "4j", 0.5, 0, 0.2085], ["O", "4j", 0.5, 0, 0.3565]], "relaxed_in": "r²SCAN+U (U = 1.7 eV on Mn)", "starting_structure": "a calculated one from the Materials Project"}, "ground_state": {"method": "r²SCAN+U", "program": "dft", "energy_above_hull_meV_per_atom": 27}, "notes_on_the_results": {"notes": ["By their coarse meshes of k-points, the list's energies can be several meV off.", "Spins are opposed in all of the Mn2–Mn2 pairs at 3.06 Å and in 2/3 of the Mn1–Mn1 pairs at 3.06 Å. The spins form alternating (110) layers, 2.5 Å apart. The pairs that O bridges at over 140° are Mn–O–Mn at 4.36 Å (173 to 180°), all opposed.", "This is the lowest state found from 22 collinear starts. The list's distances and energies, per Mn, are from rougher runs with fewer k-points, on the structure relaxed from parallel spins. With the two compared states relaxed and with the full k-points, this state lies 75 meV per Mn below parallel spins. The list leaves out further states, from −61 up."]}}